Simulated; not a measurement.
{"formula": "Sn2(OH)2Cl6·5H2O", "space_group": "C2/c", "property": "relaxed structure and formation energy", "method": {"name": "r²SCAN+rVV10", "program": "dft", "known_error": "On molecular and organic crystals with hydrogen in our tests, none with a Hubbard U, it put 14 formation energies 0.1 eV per atom below their measured enthalpies, and made volumes 5% too small, on average. Its competing phases and elements may have used any of our builds. Put on one zero, their energies agreed within 0.13 meV per atom in nine of ten, but about one magnetic run in fifty ended in another state."}, "notes": ["The values with spin–orbit coupling rest on a further run, with no atom moved. All the others leave it out.", "The hull is built from a list of measured and predicted phases of these elements, in the same method. Most of those were relaxed by a learned potential and then loosely by DFT, which in a few left the potential's cell as it was.", "The formation energy leaves out zero-point energy, which matters with so much hydrogen.", "The cohesive energy is relative to free atoms, and not to free molecules.", "A label such as O1 counts that element's sites, in the structure's order.", "Our list of phases has no other structure of this formula, so none was compared.", "In a crystal of molecules, the gap in r²SCAN+rVV10 was typically 35 to 45% narrower than by G₀W₀ in our tests."], "structure": {"cell": {"a": 12.204, "b": 7.137, "c": 16.81, "beta": 94.28}, "sites": [["Sn", "8f", 0.218, 0.1419, 0.0827], ["O", "4e", 0, 0.912, 0.25], ["O", "8f", 0.0533, 0.1895, 0.0347], ["O", "8f", 0.1008, 0.1044, 0.3742], ["O", "8f", 0.2469, 0.0958, 0.9637], ["H", "8f", 0.0098, 0.1691, 0.4309], ["H", "8f", 0.0377, 0.2862, 0.9947], ["H", "8f", 0.0504, 0.1697, 0.7245], ["H", "8f", 0.0679, 0.0361, 0.3271], ["H", "8f", 0.138, 0.2117, 0.3534], ["H", "8f", 0.1951, 0.016, 0.9303], ["Cl", "8f", 0.0905, 0.4285, 0.8799], ["Cl", "8f", 0.1598, 0.1731, 0.6035], ["Cl", "8f", 0.1778, 0.2818, 0.2048]], "relaxed_in": "r²SCAN+rVV10", "before_relaxation": {"source": "a calculated one from the Materials Project", "space_group": "C2/c", "cell": {"a": 12.505, "b": 7.689, "c": 17.447, "beta": 94.92}, "sites": [["Sn", "8f", 0.2244, 0.1442, 0.0817], ["O", "4e", 0, 0.9174, 0.25], ["O", "8f", 0.0579, 0.1989, 0.041], ["O", "8f", 0.0975, 0.1015, 0.3765], ["O", "8f", 0.2417, 0.1075, 0.9627], ["H", "8f", 0.0056, 0.176, 0.4281], ["H", "8f", 0.0406, 0.2752, 0.9962], ["H", "8f", 0.0535, 0.1593, 0.73], ["H", "8f", 0.0651, 0.0379, 0.3305], ["H", "8f", 0.1389, 0.1972, 0.3569], ["H", "8f", 0.1903, 0.032, 0.9313], ["Cl", "8f", 0.0842, 0.4189, 0.8906], ["Cl", "8f", 0.1662, 0.1504, 0.5998], ["Cl", "8f", 0.1934, 0.268, 0.2037]]}}, "values": {"formation_energy_eV_per_atom": -1.191, "energy_above_hull_meV_per_atom": 6, "cohesive_energy_eV_per_atom": 3.52, "band_gap_eV": 4.04, "gap_is_direct": false, "least_direct_gap_eV": 4.08, "density_g_per_cm3": 2.61, "volume_Å3_per_atom": 13.52, "magnetic_order": "none", "formation_energy_with_spin_orbit_eV_per_atom": -1.189, "band_gap_with_spin_orbit_eV": 4.04, "least_direct_gap_with_spin_orbit_eV": 4.07, "dimensions_of_bonding": 0, "is_polar": false, "nearest_neighbours_Å": {"O–H": 0.97, "Sn–O": 2.08, "H–Cl": 2.31, "Sn–Cl": 2.37}, "neighbours": {"Sn": "3 O (2 at 2.08 and 1 at 2.14 Å) and 3 Cl (1 at 2.37, 1 at 2.39 and 1 at 2.43 Å) [SnO₃Cl₃ octahedron, angles 74 to 101°]", "O1 and O3": "2 H at 0.97 to 0.99 Å (106° apart)", "O2": "2 H at 0.97 and 1.01 Å (112° apart) and 1 Sn at 2.14 Å", "O4": "1 H at 0.99 Å and 2 Sn at 2.08 Å (Sn–O–Sn 106°)", "H1, H4 and H6": "1 O at 0.99 to 1.01 Å, facing 1 O at 1.58 to 1.73 Å (O–H···O 171 to 175°)", "H2": "1 O at 0.97 Å, facing 1 Cl at 2.31 Å (O–H···Cl 147°)", "H3 and H5": "1 O at 0.97 Å, facing 1 Cl at 2.52 to 2.63 Å (O–H···Cl 128 to 139°)", "Cl1": "1 H at 2.31 Å (bonded to another atom) and 1 Sn at 2.43 Å", "Cl2 and Cl3": "1 Sn at 2.37 to 2.39 Å"}, "shortest_distances_of_other_pairs_Å": {"Sn–Sn": 3.32}, "lowest_mixture_of_other_formulas": [{"formula": "SnCl4·5H2O", "space_group": "C2/c", "share_of_atoms": 0.556, "formation_energy_eV_per_atom": -1.146, "structure_is_from": "the Materials Project"}, {"formula": "SnCl4·3H2O", "space_group": "P2_1/c", "share_of_atoms": 0.389, "formation_energy_eV_per_atom": -1.162, "structure_is_from": "the Materials Project"}, {"formula": "SnO2", "space_group": "P4_2/mnm", "share_of_atoms": 0.056, "formation_energy_eV_per_atom": -1.953, "structure_is_from": "the Materials Project"}], "energy_above_that_mixture_meV_per_atom": 6}, "notes_on_the_results": {"notes": ["DFT reaches this structure both by itself and after a learned potential has taken the relaxation's first steps. No distortion of lower symmetry was looked for, except any that an order of spins or orbitals brings, so the crystal may be unstable against one.", "Through its 3 O and 3 Cl, Sn shares an edge with 1 Sn.", "The strongest bonds, judged by their lengths, form separate Sn₂O₄H₆Cl₆ and H₂O groups, and the shortest contact between those is O–H at 1.58 Å. Between atoms other than H it is O–O at 2.58 Å.", "The formation energy is relative to grey Sn, O₂ molecules, H₂ molecules and Cl₂ molecules.", "The relaxed crystal is itself among the listed phases, one from the Materials Project, and the Materials Project or the COD lists a sample in its space group.", "No moments survive from a start with parallel spins.", "The band gap is indirect, from the zone-boundary point k = (0.5, 0.5, 0) to Γ. The least direct gap lies at Γ. Here k is in the reciprocal axes of the conventional cell."]}, "run_times": {"relaxation_and_ground_state": ["The learned potential PET-MAD, first guess at the structure, which DFT may not use (54 atoms): 22 s on 4 vCPUs (AMD EPYC).", "r²SCAN+rVV10 single point, 3 runs (54 atoms): from 4 s (9 k-points) to 36 s (15 k-points, spin-polarised) on 16 vCPUs, summing to 51 s.", "r²SCAN+rVV10 relaxation, 6 runs (54 atoms): from 10 s (9 k-points, 4 steps) to 25 s (15 k-points, 12 steps) on 16 vCPUs, summing to 2.0 min.", "r²SCAN+rVV10 single point with band energies, 2 runs (54 atoms, 16 k-points): 8 s (bands at 12 k-points) and 15 s (bands at 27 k-points) on 16 vCPUs (AMD EPYC).", "r²SCAN+rVV10+SOC single point with band energies (54 atoms, 9 k-points, bands at 10 k-points): 15 s on 16 vCPUs (AMD EPYC).", "Together these used 57 vCPU-minutes."]}}